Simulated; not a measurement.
{"formula": "Sr2Ag4Zn3Al", "space_group": "P-4m2", "property": "optical response and colour of a metal", "method": {"name": "r²SCAN", "program": "dft", "known_error": "In our tests on 21 metals, its reflectance near 633 nm missed the measured one by 4 percentage points in the median, but by 19 to 28 in copper, TiN and AuAl₂, and in an earlier test by 38 in VN."}, "notes": ["The spectrum is that of independent particles, without local fields or spin–orbit coupling. The free electrons' damping isn't calculated, but taken as 0.1 eV. The transitions between bands are smeared by 0.1 eV, and their lifetimes, which would smooth peaks and dips, are left out.", "A reflectance is a flat surface's at normal incidence, and the colour is that of its mirror reflection in daylight. They and ε are means over polarisations. The film is free-standing and has that mean ε, and the sunlight is AM1.5G. The sphere is far smaller than the wavelength, and a value for a range is a mean over photon energy.", "r²SCAN puts the filled d bands of Ag too high, so any transitions from them begin too low, in a true metal by some tenths of an eV.", "The lowest plasmon is taken as the first energy at which ε₁ rises through zero with an ε₂ under 2, or under 5 if that zero is sharp. The strongest peak of energy loss can lie far higher. Over 8 eV ε₁ often grazes zero, so the plasmon can be many eV wide, and another zero could have counted. Its energy hasn't been tested against measurement."], "values": {"unscreened_plasma_energy_of_free_electrons_eV": 5.08, "least_unscreened_plasma_energy_over_polarisations_eV": 4.21, "polarisation_of_plasmon_and_onset": "across c", "lowest_plasmon_eV": 8.92, "interband_onset_eV": null, "reflectance_percent": {"450 nm": 74, "550 nm": 80, "633 nm": 80, "650 nm": 80}, "permittivity_at_633_nm": {"ε1": -18, "ε2": 11}, "interband_ε2": {"0.5 eV": 96, "0.75 eV": 63, "1 eV": 42, "1.25 eV": 30, "1.5 eV": 23, "2 eV": 10, "3 eV": 3.3, "5 eV": 3.8}, "plasmonic_quality_−ε1/ε2_at_633_nm": 1.7, "colour_CIELAB": {"L*": 91, "a*": 0, "b*": 4, "C*": 4}, "sunlight_absorbed_by_an_opaque_piece_percent": 21, "daylight_through_a_10_nm_film_percent": 36, "width_of_hyperbolic_range_eV": 0.0, "absorption_of_a_small_sphere_in_water_um2_per_um3": {"400 to 700 nm": 23, "700 to 1350 nm": 3.0}, "mean_interband_ε2_from_800_to_2500_nm": 46}, "structure": {"cell": {"a": 4.494, "c": 10.772}, "sites": [["Sr", "2g", 0, 0.5, 0.2479], ["Ag", "1a", 0, 0, 0], ["Ag", "1b", 0.5, 0.5, 0], ["Ag", "2g", 0, 0.5, 0.63], ["Zn", "1c", 0.5, 0.5, 0.5], ["Zn", "2g", 0, 0.5, 0.8725], ["Al", "1d", 0, 0, 0.5]], "relaxed_in": "r²SCAN", "starting_structure": "a calculated one from the Alexandria database"}, "ground_state": {"method": "r²SCAN", "program": "dft", "energy_above_hull_meV_per_atom": 56, "magnetic_order": "none"}, "notes_on_the_results": {"notes": ["The free electrons' plasma energy is 5.08 eV (5.5 across c and 4.2 along c). The plasmon is given for light polarised across c, where the crystal conducts best. With the transitions between bands, the lowest plasmon lies at 8.92 eV, where that polarisation's ε₁ rises through zero and ε₂, with the free electrons' part, is 1.3.", "Up to 8 eV, the mean ε₂ of the transitions between bands has a local peak of 4.2 at 5.2 eV. For light polarised across c, the ε₂ of the transitions between bands is already over 1 at 0.3 eV, the lowest energy that is looked at, so no onset is given. A clear window, in which it stays under 1 just above the plasmon, is looked for only where the plasmon lies under 5 eV.", "Between 0.5 and 5 eV, a small sphere of it in water absorbs with its most prominent peak at 3.65 eV, where its cross-section for each volume is 149 μm² per μm³ and ε is −3.3 + 2.3i for the polarisation that absorbs most. The sphere's plasmon needs ε₁ near −3.5 and a small ε₂.", "From 4.62 eV to 5.17 eV, ε₁ is negative for one polarisation and positive for another. But to count as hyperbolic it has to be larger in size than ε₂ in both, and no such range is 0.05 eV wide. Within that stretch it comes nearest at 4.88 eV, where ε is −0.19 + 3.4i across c and 0.92 + 3.7i along c."]}, "run_times": {"this_property": ["r²SCAN single point with independent-particle optics (10 atoms, 294 k-points, 147-point k-mesh for the optics, 143 bands, k·p interpolation between the k-points): 2.8 min on 4 vCPUs (Intel Xeon)."]}}